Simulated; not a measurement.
{"formula": "Zr6MnAs2", "space_group": "P-62m", "property": "magnetic ground state among collinear orders", "method": {"name": "r²SCAN", "program": "dft", "known_error": "On metals of V to Ni other than oxides and halides in our tests, it told rightly whether a magnet has a net moment or is an antiferromagnet in 82 of 96, made strong magnets' net moments 14% too large on average, and gave moments to 13 of 22 that have no magnetic order. Its competing phases and elements may have used any of our builds. Put on one zero, their energies agreed within 0.13 meV per atom in nine of ten, but about one magnetic run in fifty ended in another state."}, "notes": ["The moments are spins alone, and a site's is that within a sphere whose radius is about 0.4 of its atom's shortest bond.", "A label such as Zr1 counts that element's sites, in the structure's order.", "Plain r²SCAN's moments in the antiferromagnetic metals that we tested were about right where the measured ones are large, but 1 to 2 μB too high where those are about 2 μB or less. Plain r²SCAN also gives moments, small or large, to many metals that have no magnetic order."], "caution": "Some of these results are doubtful; see the notes after them.", "structure": {"cell": {"a": 7.456, "c": 3.715}, "sites": [["Zr", "3f", 0.414, 0, 0], ["Zr", "3g", 0.7506, 0, 0.5], ["Mn", "1a", 0, 0, 0], ["As", "2d", "1/3", "2/3", 0.5]], "relaxed_in": "r²SCAN", "starting_structure": "a calculated one from the Open Quantum Materials Database"}, "values": {"magnetic_order": "antiferromagnetic", "kind_of_order_is_decided_in_this_method": true, "net_moment_μB_per_formula_unit": 0.0, "site_moments_μB": {"Zr1": [0.05, -0.05], "Zr2": [0.09, -0.09, 0.06, -0.06], "Mn": [2.75, -2.75]}, "list_of_orders": [{"order": "the ground state's order (spins opposed in none of the Mn–Mn pairs at 3.73 Å and half at 7.45 Å)", "energy_meV_per_magnetic_atom": -13.3}, {"order": "spins opposed in none of the Mn–Mn pairs at 3.73 Å and 1/4 at 7.45 Å", "energy_meV_per_magnetic_atom": -8.1}, {"order": "parallel spins", "energy_meV_per_magnetic_atom": 0}, {"order": "spins opposed in half of the Mn–Mn pairs at 3.73 Å and 1/4 at 7.45 Å", "energy_meV_per_magnetic_atom": 61}, {"order": "spins opposed in all of the Mn–Mn pairs at 3.73 Å and none at 7.45 Å", "energy_meV_per_magnetic_atom": 92}]}, "ground_state": {"method": "r²SCAN", "program": "dft", "energy_above_hull_meV_per_atom": 50}, "notes_on_the_results": {"notes": ["By their coarse meshes of k-points, the list's energies can be several meV off.", "Spins are parallel out to 7.43 Å, and opposed in 2/3 of the Mn–Mn pairs at 7.46 Å and in 2/3 at 8.33 Å. The spins form alternating (100) layers, 6.5 Å apart.", "This is the lowest state found from eight collinear starts. The list's distances and energies, per Mn, are from rougher runs with fewer k-points, on the structure relaxed from parallel spins. With the two compared states relaxed and with the full k-points, this state lies 14.9 meV per Mn below parallel spins. The list leaves out further states, from +70 up."]}}